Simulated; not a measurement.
{"formula": "NaCO2Br", "space_group": "C2/m", "property": "effective masses", "method": {"name": "r²SCAN without spin–orbit coupling or phonons, as the bare bands' conductivity masses, averaged over each edge's carriers at 300 K", "program": "The DFT code and BoltzTraP2 26.3.1", "known_error": "In our tests against HSE06 with spin–orbit coupling, r²SCAN's mean masses were 8% off for the electrons of 12 semiconductors and 13% off for the holes of nine, which were mostly too light."}, "notes": ["A carrier's mass is the harmonic mean over directions.", "The distance to the next band is the least at one k-point, among the states within 0.1 eV of the edge.", "Values are capped at 50 mₑ. A heavier mass is only rough, and the interpolation's noise can make it far too light.", "Coordinates of k are in the reciprocal axes of the conventional cell.", "The remaining notes are on the crystal's structure and ground state.", "The gap in r²SCAN is typically 20 to 30% too narrow, by our tests."], "structure": {"cell": {"a": 5.778, "b": 5.81, "c": 6.756, "beta": 113.35}, "sites": [["Na", "2a", 0, 0, 0], ["C", "2c", 0, 0, 0.5], ["O", "4i", 0.125, 0, 0.4015], ["Br", "2b", 0, 0.5, 0]], "relaxed_in": "r²SCAN", "starting_structure": "a calculated one from the Alexandria database"}, "values": {"electron_mass_mₑ": 0.52, "electron_masses_by_direction_mₑ": {"at 12° from the normal to the ab plane": 0.45, "at 12° from a": 0.53, "along b": 0.59}, "electron_density_of_states_mass_mₑ": 0.51, "effective_density_of_conduction_states_at_300_K_per_cm3": 9.2e+18, "conduction_bottom_at": "Γ", "distance_to_the_next_conduction_band_eV": 1.02, "hole_mass_mₑ": 1.8, "hole_masses_by_direction_mₑ": {"along b": 1.2, "along a": 1.2, "normal to the ab plane": "over 50"}, "hole_density_of_states_mass_mₑ": 12, "effective_density_of_valence_states_at_300_K_per_cm3": 1.1e+21, "valence_top_at": "zone-boundary point k = (0.5, 0.5, 0)", "distance_to_the_next_valence_band_eV": 0.0}, "ground_state": {"method": "r²SCAN", "program": "dft", "energy_above_hull_meV_per_atom": 34, "magnetic_order": "none"}, "notes_on_the_results": {"notes": ["Holes, whose edge lies at the zone-boundary point k = (0.5, 0.5, 0): 1.22 mₑ along b, 1.23 along a and over 280 normal to the ab plane, with a harmonic mean of 1.83. Their density-of-states mass, with all bands and valleys, is 12.2 mₑ. At the edge's own wavevector, the next band lies 0.37 eV lower. Among the states within 0.1 eV of the edge, that vertical distance falls to zero."]}, "run_times": {"this_property": ["r²SCAN single point with band energies, 5 runs (5 atoms, 96 k-points): from 12 s (bands at 164 k-points) to 14 s (bands at 320 k-points) on 4 vCPUs (Intel Xeon), summing to 66 s.", "BoltzTraP2, band interpolation and Boltzmann transport (5 atoms, 4 bands, 686 irreducible k-points): 12 s on 4 vCPUs (AMD EPYC).", "Together these used 5.2 vCPU-minutes."]}}